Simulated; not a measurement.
{"formula": "Dy2Mo2O7", "space_group": "I4_1/a", "property": "a calculation that gave no result", "of": {"calculation": "a calculation of field gradients", "settings": {"element": "O", "spin_orbit": false}}, "method": {"name": "a calculation of field gradients, for the crystal as relaxed in r²SCAN+U (U = 2.7 eV on Mo)", "program": "our DFT code"}, "notes": ["The remaining notes are on the crystal's structure and ground state.", "Dy is calculated as trivalent, with its 4f electrons held in the core, so their moment and levels are left out. Its PAW file is pslibrary's, regenerated with an added f projector that was set by agreement with VASP.", "The gap in r²SCAN+U may be too narrow, but a U on Mo or W can also open a gap in a crystal that is really a metal.", "r²SCAN+U can choose the wrong magnetic order, or give one to a crystal that really has none.", "With a U, an order of the d orbitals can distort a crystal far more than it really does."], "structure": {"origin_choice": 2, "cell": {"a": 7.279, "c": 10.265}, "sites": [["Dy", "8c", 0, 0, 0], ["Mo", "8d", 0, 0, 0.5], ["O", "4a", 0, 0.25, 0.125], ["O", "8e", 0, 0.25, 0.4124], ["O", "16f", 0.211, 0.0335, 0.633]], "relaxed_in": "r²SCAN+U (U = 2.7 eV on Mo)", "starting_structure": "a calculated one from the Materials Project"}, "ground_state": {"method": "r²SCAN+U", "program": "our DFT code", "energy_above_hull_meV_per_atom": 0, "magnetic_order_without_4f_moments": "ferromagnetic"}, "notes_on_the_results": {"notes": ["The electrons settled in another state when they were calculated again.", "The remaining notes are on the crystal's structure and ground state.", "The crystal's relaxation began in space group Fd-3m with 22 atoms in the primitive cell, and didn't keep that symmetry.", "The gap depends on the magnetic order: on the k-points of the final runs in r²SCAN+U, an order with opposed spins at +9.0 meV per Mo has a gap about 0.3 eV wider than the given order's."]}, "run_times": {"this_calculation": ["Our DFT code, r²SCAN+U single point with electric field gradients, 2 runs (22 atoms, 6×6×6 k-mesh, spin-polarised): 21 to 25 s each on 16 vCPUs (AMD EPYC)."]}}